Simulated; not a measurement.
{"formula": "Y4Ta2Sn3C3", "space_group": "C2/c", "property": "relaxed structure and formation energy", "method": {"name": "r²SCAN", "program": "dft", "known_error": "On alloys and other crystals with few anions or none in our tests, it missed measured formation enthalpies by 0.05 eV per atom and volumes by 1.5% on average. Its competing phases and elements may have used any of our builds. Put on one zero, their energies agreed within 0.13 meV per atom in nine of ten, but about one magnetic run in fifty ended in another state."}, "notes": ["A learned potential took the relaxation's first steps, and DFT finished it. No distortion of lower symmetry was looked for, except any that an order of spins or orbitals brings, so the crystal may be unstable against one.", "The values with spin–orbit coupling rest on a further run, with no atom moved. All the others leave it out.", "The hull is built from a list of measured and predicted phases of these elements, in the same method. Most of those were relaxed by a learned potential and then loosely by DFT, which in a few left the potential's cell as it was.", "In our tests the cohesive energies of 22 transition metals missed by 0.4 eV per atom on average, and a compound carries its elements' errors in proportion.", "The states at the Fermi level are averaged over about 0.1 eV.", "A label such as Y1 counts that element's sites, in the structure's order.", "Our list of phases has no other structure of this formula, so none was compared.", "r²SCAN puts grey tin, the reference for Sn, about 0.1 eV per atom too far below white tin, the metal (against the real difference in Mehl et al., arXiv:2010.07168). So a metal's formation energy can be about 0.1 eV too high for each Sn atom, as our fit to measured intermetallics also finds, with a wide scatter. That changes its energy above the hull only where elemental Sn is a competing phase."], "values": {"formation_energy_eV_per_atom": -0.655, "energy_above_hull_meV_per_atom": 106, "cohesive_energy_eV_per_atom": 6.07, "band_gap_eV": 0.0, "states_at_fermi_level_per_eV_per_atom": 0.34, "unenhanced_sommerfeld_coefficient_mJ_per_K2_per_mol_of_atoms": 0.8, "density_g_per_cm3": 7.89, "volume_Å3_per_atom": 19.46, "magnetic_order": "none", "formation_energy_with_spin_orbit_eV_per_atom": -0.654, "band_gap_with_spin_orbit_eV": 0.0, "states_at_fermi_level_with_spin_orbit_per_eV_per_atom": 0.34, "dimensions_of_bonding": 3, "is_polar": false, "nearest_neighbours_Å": {"Ta–C": 2.15, "Y–C": 2.47, "Sn–Sn": 2.96}, "neighbours": {"Y1 and Y2": "3 C at 2.47 to 2.55 Å, 3 Sn at 3.14 to 3.19 Å, 4 Ta at 3.18 to 3.63 Å and 5 Y at 3.37 to 3.63 Å", "Ta": "3 C (1 at 2.15, 1 at 2.16 and 1 at 2.22 Å), 1 Ta at 3.01 Å, 3 Sn (2 at 3.09 and 1 at 3.16 Å) and 8 Y at 3.18 to 3.63 Å", "Sn1 and Sn2": "2 Sn at 2.96 to 2.99 Å, 2 Ta at 3.09 to 3.16 Å and 4 Y at 3.14 to 3.19 Å", "C1": "2 Ta at 2.22 Å (180° apart) and 4 Y (2 at 2.47 and 2 at 2.49 Å) [CTa₂Y₄ octahedron, angles 85 to 95°]", "C2": "2 Ta at 2.15 and 2.16 Å (89° apart) and 4 Y (2 at 2.48, 1 at 2.54 and 1 at 2.55 Å) [CTa₂Y₄ octahedron, angles 83 to 103°]"}, "lowest_mixture_of_other_formulas": [{"formula": "YSn", "space_group": "Cmcm", "share_of_atoms": 0.5, "formation_energy_eV_per_atom": -0.853, "structure_is_by_analogy": true}, {"formula": "YTa2C3", "space_group": "P-3m1", "share_of_atoms": 0.5, "formation_energy_eV_per_atom": -0.668, "structure_is_from": "our own calculations"}], "energy_above_that_mixture_meV_per_atom": 106}, "structure": {"cell": {"a": 10.464, "b": 6.099, "c": 15.086, "beta": 104.02}, "sites": [["Y", "8f", 0.1159, 0.0728, 0.0937], ["Y", "8f", 0.2118, 0.0899, 0.4062], ["Ta", "8f", 0.0634, 0.4118, 0.9277], ["Sn", "4e", 0, 0.8616, 0.25], ["Sn", "8f", 0.1414, 0.4425, 0.2465], ["C", "4c", 0.25, 0.25, 0], ["C", "8f", 0.0732, 0.2803, 0.5002]], "relaxed_in": "r²SCAN", "before_relaxation": {"source": "a calculated one from the Open Quantum Materials Database", "space_group": "C2/c", "cell": {"a": 10.448, "b": 6.095, "c": 15.209, "beta": 103.8}, "sites": [["Y", "8f", 0.1154, 0.0731, 0.0929], ["Y", "8f", 0.2125, 0.089, 0.407], ["Ta", "8f", 0.0632, 0.4121, 0.9277], ["Sn", "4e", 0, 0.8647, 0.25], ["Sn", "8f", 0.1443, 0.4373, 0.2467], ["C", "4c", 0.25, 0.25, 0], ["C", "8f", 0.0737, 0.2789, 0.5002]]}}, "notes_on_the_results": {"notes": ["Through its 3 C, each Y shares edges with 2 Y and 1 Ta, and corners with 5 Y (Y–C–Y 86 to 180°) and 4 Ta. Through its 3 C, Ta shares edges with 2 Y and 1 Ta, and corners with 8 Y and 1 Ta (Ta–C–Ta 180°). That count leaves out Sn.", "The formation energy is relative to hcp Y (ferromagnetic in r²SCAN, unlike the real metal; the moments lower that metal by about 40 meV per Y atom), bcc Ta, grey Sn and graphite.", "No lower state came from starting with parallel or opposed spins."]}, "run_times": {"relaxation_and_ground_state": ["The learned potential PET-MAD, first guess at the structure, which DFT may not use (24 atoms): 20 s on 4 vCPUs (AMD EPYC).", "r²SCAN single point, 11 runs: from 11 s (24 atoms, 24 k-points, spin-polarised) to 49 s (48 atoms, 36 k-points, spin-polarised, light settings) on 16 vCPUs, summing to 5.2 min.", "r²SCAN relaxation (24 atoms, 100 k-points, 7 steps): 43 s on 16 vCPUs (Intel Xeon).", "r²SCAN single point with band energies (24 atoms, 96 k-points, bands at 164 k-points): 82 s on 16 vCPUs (Intel Xeon).", "r²SCAN single point with density of states (24 atoms, 42 k-points, 336-point k-mesh for the density of states): 20 s on 16 vCPUs (AMD EPYC).", "r²SCAN+SOC single point with density of states (24 atoms, 42 k-points, 336-point k-mesh for the density of states): 2.1 min on 16 vCPUs (Intel Xeon).", "Together these used 2.6 vCPU-hours."]}}